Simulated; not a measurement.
{"formula": "CaPd9Bi2", "space_group": "P4/mmm", "property": "optical response and colour of a metal", "method": {"name": "r²SCAN", "program": "dft", "known_error": "In our tests on 21 metals, its reflectance near 633 nm missed the measured one by 4 percentage points in the median, but by 19 to 28 in copper, TiN and AuAl₂, and in an earlier test by 38 in VN."}, "notes": ["The spectrum is that of independent particles, without local fields or spin–orbit coupling. The free electrons' damping isn't calculated, but taken as 0.1 eV. The transitions between bands are smeared by 0.1 eV, and their lifetimes, which would smooth peaks and dips, are left out.", "A reflectance is a flat surface's at normal incidence, and the colour is that of its mirror reflection in daylight. They and ε are means over polarisations. The film is free-standing and has that mean ε, and the sunlight is AM1.5G. The sphere is far smaller than the wavelength, and a value for a range is a mean over photon energy.", "The lowest plasmon is taken as the first energy at which ε₁ rises through zero with an ε₂ under 2, or under 5 if that zero is sharp."], "structure": {"cell": {"a": 4.092, "c": 12.289}, "sites": [["Ca", "1a", 0, 0, 0], ["Pd", "1c", 0.5, 0.5, 0], ["Pd", "2e", 0, 0.5, 0.5], ["Pd", "2h", 0.5, 0.5, 0.3384], ["Pd", "4i", 0, 0.5, 0.1693], ["Bi", "2g", 0, 0, 0.3281]], "relaxed_in": "r²SCAN", "starting_structure": "a calculated one from the Alexandria database"}, "values": {"unscreened_plasma_energy_of_free_electrons_eV": 2.71, "polarisation_of_plasmon_and_onset": "none, as they are those of the mean ε", "lowest_plasmon_eV": null, "interband_onset_eV": null, "reflectance_percent": {"450 nm": 61, "550 nm": 64, "633 nm": 62, "650 nm": 62}, "permittivity_at_633_nm": {"ε1": -3.0, "ε2": 31}, "interband_ε2": {"0.5 eV": 48, "0.75 eV": 62, "1 eV": 43, "1.25 eV": 35, "1.5 eV": 35, "2 eV": 30, "3 eV": 12, "5 eV": 6.2}, "plasmonic_quality_−ε1/ε2_at_633_nm": 0.1, "colour_CIELAB": {"L*": 84, "a*": -2, "b*": 2, "C*": 3}, "sunlight_absorbed_by_an_opaque_piece_percent": 38, "daylight_through_a_10_nm_film_percent": 16, "width_of_hyperbolic_range_eV": 0.0, "absorption_of_a_small_sphere_in_water_um2_per_um3": {"400 to 700 nm": 14, "700 to 1350 nm": 3.7}, "mean_interband_ε2_from_800_to_2500_nm": 45}, "ground_state": {"method": "r²SCAN", "program": "dft", "energy_above_hull_meV_per_atom": 13, "magnetic_order": "none"}, "notes_on_the_results": {"notes": ["The free electrons' plasma energy is 2.71 eV (2.7 across c and 2.8 along c). The mean ε₁ first rises through zero at 0.34 eV, but with an ε₂ of 69 that is too damped to count as a plasmon. The mean ε has no plasmon up to 24 eV.", "Up to 8 eV, the mean ε₂ of the transitions between bands has a local peak of 64 at 0.7 eV. It is already over 1 at 0.3 eV, the lowest energy that is looked at, so no onset is given.", "At 633 nm, by axis, ε is −5.1 + 33i across c and 1.1 + 26i along c. Depending on the polarisation, it reflects 64% across c and 57% along c, a contrast of 7 points.", "The absorption of a small sphere of it in water has no strong, clear peak between 0.5 and 5 eV, but rises to 71 μm² per μm³ by 5 eV. The sphere's plasmon needs ε₁ near −3.5 and a small ε₂.", "From 7.59 eV to 8 eV, the highest that is looked at, ε₁ is negative for one polarisation and positive for another, and that is the widest of several such stretches. But to count as hyperbolic it has to be larger in size than ε₂ in both, and no such range is 0.05 eV wide. Within that stretch it comes nearest at 7.70 eV, where ε is −0.22 + 3.0i across c and 0.23 + 3.0i along c."]}, "run_times": {"this_property": ["r²SCAN single point with independent-particle optics (12 atoms, 288 k-points, 215 bands, k·p interpolation between the k-points): 4.9 min on 4 vCPUs (AMD EPYC)."]}}